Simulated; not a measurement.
{"formula": "SrPdIO6", "space_group": "C2", "property": "effective masses", "method": {"name": "r²SCAN without spin–orbit coupling or phonons, as the bare bands' conductivity masses, averaged over each edge's carriers at 300 K", "program": "The DFT code and BoltzTraP2 26.3.1"}, "notes": ["A carrier's mass is the harmonic mean over directions.", "The distance to the next band is the least at one k-point, among the states within 0.1 eV of the edge.", "The masses are averaged over magnetic domains.", "Spin–orbit coupling on its heavy atoms can change the masses markedly.", "The moments are held in their order, which a real crystal may have lost at 300 K. Another order, even of nearly the same energy, can halve or double a heavy mass.", "Values are capped at 50 mₑ. A heavier mass is only rough, and the interpolation's noise can make it far too light.", "The remaining notes are on the crystal's structure and ground state.", "r²SCAN can choose the wrong magnetic order, or give one to a crystal that really has none."], "caution": "Some of these results are doubtful; see the notes after them.", "values": {"electron_mass_mₑ": 4.9, "electron_masses_by_direction_mₑ": {"normal to the bc plane": 2.7, "along b": 4.5, "along c": "over 50"}, "electron_density_of_states_mass_mₑ": 8.7, "effective_density_of_conduction_states_at_300_K_per_cm3": 6.4e+20, "distance_to_the_next_conduction_band_of_its_spin_eV": 0.16, "hole_mass_mₑ": 25, "hole_masses_by_direction_mₑ": {"along b": 13, "at 8° from a": 29, "at 8° from the normal to the ab plane": "over 50"}, "hole_density_of_states_mass_mₑ": 16, "effective_density_of_valence_states_at_300_K_per_cm3": 1.5e+21, "distance_to_the_next_valence_band_of_its_spin_eV": 0.95}, "structure": {"cell": {"a": 5.38, "b": 9.026, "c": 5.326, "beta": 91.25}, "sites": [["Sr", "2a", 0, 0, 0], ["Pd", "2b", 0, 0.6708, 0.5], ["I", "2b", 0, 0.3367, 0.5], ["O", "4c", 0.1271, 0.4973, 0.7009], ["O", "4c", 0.1519, 0.2026, 0.7176], ["O", "4c", 0.2026, 0.8296, 0.6898]], "relaxed_in": "r²SCAN", "starting_structure": "a calculated one from the Alexandria database"}, "ground_state": {"method": "r²SCAN", "program": "dft", "energy_above_hull_meV_per_atom": 11, "magnetic_order": "antiferromagnetic"}, "notes_on_the_results": {"notes": ["Electrons: 2.69 mₑ normal to the bc plane, 4.46 along b and 65 along c, with a harmonic mean of 4.91. Their density-of-states mass, with all bands and valleys, is 8.66 mₑ. At the edge's own wavevector, the next band of its spin lies 0.39 eV higher. Among the states within 0.1 eV of the edge, that vertical distance falls to about 0.16 eV.", "Holes: 13.0 mₑ along b, 28.6 at 8° from a and 98 at 8° from the normal to the ab plane, with a harmonic mean of 24.6. Their density-of-states mass, with all bands and valleys, is 15.6 mₑ. At the edge's own wavevector, the next band of its spin lies 1.17 eV lower. Among the states within 0.1 eV of the edge, that vertical distance falls to about 0.95 eV.", "The gap of these bands, 1.02 eV, is well under HSE06's, 2.41, so their edges may be other states than the real ones, or have other shapes.", "The magnetic cell is twice as large as the crystal's primitive cell. That folds the bands, so the next band can be the same one, brought from another wavevector.", "The remaining notes are on the crystal's structure and ground state.", "Without a U, the gap in r²SCAN of a compound with moments on an open d shell can be several times too narrow."], "on_the_method": {"known_error": "We have no test on magnets or on bands as narrow as its electrons' and holes', whose masses depend strongly on the functional, and whose real carriers often hop as small polarons."}}, "run_times": {"this_property": ["r²SCAN single point with band energies, 6 runs (18 atoms, 144 k-points, spin-polarised): from 36 s (bands at 1 k-point) to 2.6 min (bands at 320 k-points) on 16 vCPUs, summing to 10 min.", "BoltzTraP2, band interpolation and Boltzmann transport (18 atoms, 6 bands, 424 irreducible k-points): 7 s on 4 vCPUs (AMD EPYC).", "Together these used 2.7 vCPU-hours."]}}